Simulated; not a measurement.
{"formula": "MgF2", "space_group": "P4_2/mnm", "property": "barrier to an ion's migration", "of": {"ion": "Mg", "charge": 2, "mechanism": "interstitial", "path": "the easiest that leads in all three directions"}, "method": {"name": "r²SCAN in a supercell, on paths from nudged elastic bands in the learned potential PET-MAD", "program": "The DFT code, with UPET 0.3.1 and ASE 3.30 for the paths", "known_error": "For insulators' own interstitials we have compared only four barriers with measurements, and plain r²SCAN was 0.2 to 0.4 eV too low for F in three fluorites, and 0.06 for Ag in AgBr."}, "notes": ["The barrier is the least energy, above the lowest form of one isolated interstitial, at which the hops that were found join into one network in three directions. The energy to make the interstitial, its binding to other defects, and zero-point motion are left out.", "The supercell has 48 atoms and repeats every 8.9 Å, with the crystal's lattice held. The interstitial is made by adding Mg²⁺, against a uniform background charge, so no polaron goes with it.", "The potential's own figures and the hops' lengths come from structures that the learned potential PET-MAD relaxed and DFT didn't. The potential was trained on r²SCAN, and has no notion of charge.", "Within one search, any second potential only recalculates the energies, with no atom moved, and its figures aren't given here.", "The search follows a limited number of forms and hops, and can miss a lower path.", "Fixed settings of the search for hops, unless a run says otherwise: BFGS relaxes the defect's forms to 0.015 eV/Å or for 150 steps, whichever comes first. Each hop is first relaxed halfway along, in up to 5 of the roomiest ways past the atoms in between. Only hops that may bear on a barrier, and a few more, get a band, by one of those ways. Another way gets one only if its middle lies below that band's top, so a lower way can be missed. A band starts with 5 to 9 images between its ends, and has springs of 1 eV/Å² and the improved tangent. FIRE moves it to 0.3 eV/Å or for 25 steps, and then, with its top image climbing and looser limits for the others, to 0.04 eV/Å or for 80 steps. A band that passes a resting place is split there. A top image that hasn't settled is then moved on its own, by BFGS. A hop is given up if its ends relax to other places, if over 0.12 eV/Å is left on its top image, or if an atom jumps over 2.2 Å between images. In a larger cell BFGS relaxes each form and saddle to 0.01 eV/Å or for 110 steps, with a saddle kept from moving along its unstable mode, or along its band if none is found. It counts as lost there if its fastest atom's distance to one of its 4 nearest neighbours changes by over 0.3 Å. Any band still running 120 minutes into the search is stopped, and so is any relaxation at 180 minutes.", "Fixed settings of the denser bands in PET-MAD: up to 12 hops that still have no saddle, and may decide the easiest path or the barrier that was asked for, get such bands from two starts, and keep the lower. Those have 7 to 35 images between their ends, whatever number the run has set, and springs of 5 eV/Å². FIRE moves them whole for up to 250 steps, and only then do their top images climb, by BFGS. They are given up 220 minutes into the search, and in this potential the search's other two limits on time are 180 minutes longer than usual.", "Fixed settings of DFT's correction of a hop: it takes up to 10 quasi-Newton steps, which start from the potential's force constants and move no atom over 0.2 Å. They end once the next is predicted to change the energy by under 0.02 eV, or 0.06 after the last that is allowed, and that change is added. A saddle whose first forces reach 0.15 eV/Å (rms) is also tested by a step off it, if any step is left.", "The remaining notes are on the crystal's structure and ground state.", "The gap of a halide in r²SCAN is typically 25 to 35% too narrow, by our tests."], "caution": "Some of these results are doubtful; see the notes after them.", "structure": {"cell": {"a": 4.622, "c": 3.046}, "sites": [["Mg", "2a", 0, 0, 0], ["F", "4f", 0.303, 0.303, 0]], "relaxed_in": "r²SCAN", "starting_structure": "a calculated one from the Materials Project"}, "values": {"barrier_in_all_three_directions_eV": 0.54, "hops_calculated_in_DFT": [{"between": "two like interstitial sites", "length_Å": 1.52, "direction": "along c", "saddle_above_the_lowest_form_eV": 0.45}, {"between": "two like interstitial sites", "atoms_move_by_Å": [2.31, 2.31], "saddle_above_the_lowest_form_eV": 0.54}], "neighbours_of_the_ion_that_moves_farthest": {"at_the_limiting_saddle": "4 F at 1.84 to 1.96 Å", "nearest_other_atom_there": "F at 2.47 Å", "nearest_F_there_had_they_not_moved": "1.55 to 2.00 Å", "nearest_F_when_it_is_on_its_lattice_site": "6 at 1.99 Å"}, "by_the_learned_potential_alone": {"barrier_in_all_three_directions_without_size_correction_eV": null, "energies_along_the_limiting_hop_without_size_correction_eV": [0.0, 0.26, 0.42, 0.51, 0.42, 0.25, 0.0], "limiting_hop_bows_by_Å": 0.1}}, "ground_state": {"method": "r²SCAN", "program": "dft", "energy_above_hull_meV_per_atom": 0, "magnetic_order": "none"}, "notes_on_the_results": {"notes": ["As the potential relaxes it in this supercell, without DFT, the interstitial is at (0.00, 0.50, 0.00), with 6 F at 1.88 to 2.00 Å and 6 Mg at 2.70 to 2.97 Å.", "The barrier isn't corrected for the strain between the defect and its periodic copies, which is often worth 0.1 eV. The potential's correction, from a cell of 288 atoms (15.3 Å), wasn't applied, since its energies shift there against each other by up to 0.57 eV, which is more than strain would explain, so the cell's size may matter more than usual. The potential's own barrier is about the same in both cells, at 0.51 and 0.53 eV. By a sum over point charges, the charge's interaction with its copies makes the barrier too high by about 1.5 eV divided by the static permittivity, which wasn't calculated.", "On the potential's interstitial and saddle, r²SCAN found forces of 0.20 eV/Å (rms). Relaxing them in r²SCAN moved atoms by up to 0.30 Å. That took 1 step for the interstitial and 5 steps for the saddle.", "Of 26 candidate hops, the potential has a finished band for 13. The search dropped 1 of the 26 beforehand, for lying over about 5 eV halfway or for sliding to another resting place. Those with no finished band include one in which 2 atoms move, by 2.77 and 2.77 Å, whose roughly relaxed middle lies at 1.17 eV.", "The easiest path, which crosses the crystal along c, takes 0.45 eV, by a calculation that rests partly on structures which only the potential relaxed.", "The potential's own barrier has no value, since the top of a hop that may decide the barrier changes from 0.51 to 0.04 eV between supercells of 48 and 288 atoms. Taken as they stand, its energies give 0.51 eV in this supercell.", "The remaining notes are on the crystal's structure and ground state.", "The crystal's relaxation began in space group Pnnm with 6 atoms in the primitive cell, and ended within 0.03 Å of the higher symmetry of space group P4_2/mnm."]}, "run_times": {"this_property": ["The learned potential PET-MAD, relaxations and nudged elastic bands for an interstitial's hops, then single points of the smaller cell in PET-OMat (49 atoms, at least 13 paths, minima and saddles relaxed again with 289 atoms): 2.5 h on 16 vCPUs (AMD EPYC).", "The learned potential PET-MAD, finite-difference Hessian to precondition DFT's steps, 3 runs (49 atoms): 43 to 45 s each on 4 vCPUs (AMD EPYC), summing to 2.2 min.", "r²SCAN single point, 11 runs (49 atoms, 1 k-point, charged cell): 7 to 10 s each on 4 vCPUs (AMD EPYC), summing to 96 s.", "Together these used 40 vCPU-hours."]}}